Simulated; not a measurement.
{"formula": "Ca5GaCl5", "space_group": "C2/m", "property": "refractive index and optical absorption", "method": {"name": "r²SCAN+rVV10 by independent particles, moved to HSE06's gap, without excitons, local fields, phonons or spin–orbit coupling", "program": "dft", "known_error": "In our tests on 54 crystals with direct gaps over 1.2 eV, it missed the refractive index measured below the gap by 3% on average, while Abbe numbers were about a quarter too high, and absorption near the edge was often only half the measured."}, "notes": ["The onsets share the error of HSE06's gap. In our tests on 150 semiconductors to which it gave 1 to 4 eV, HSE06 missed the measured gap by 0.3 eV on average, and was up to about 1 eV too narrow in ionic ones.", "Coordinates of k are in the reciprocal axes of the conventional cell."], "caution": "The crystal's structure or ground state is in some doubt; see the notes after the results.", "structure": {"cell": {"a": 13.588, "b": 5.68, "c": 8.299, "beta": 107.79}, "sites": [["Ca", "2a", 0, 0, 0], ["Ca", "4i", 0.3489, 0, 0.6826], ["Ca", "4i", 0.3496, 0, 0.1675], ["Ga", "2b", 0, 0.5, 0], ["Cl", "2d", 0, 0.5, 0.5], ["Cl", "4i", 0.1833, 0, 0.8371], ["Cl", "4i", 0.2012, 0, 0.3526]], "relaxed_in": "r²SCAN+rVV10", "starting_structure": "a guess, made by putting other elements into a known structure and scaling its cell"}, "values": {"refractive_index_at_long_wavelengths": 2.56, "electronic_permittivity": 6.55, "refractive_index_at_589_nm": 2.57, "refractive_index_at_589_nm_by_polarisation": {"nearly perpendicular to the bc plane": 2.41, "along b": 2.6, "at 8° from c": 2.71}, "birefringence_at_long_wavelengths": 0.12, "birefringence_at_589_nm": 0.303, "abbe_number": null, "onset_of_direct_absorption_at_1_per_μm_eV": 1.23, "onset_above_band_gap_eV": 0.22, "onset_of_direct_absorption_at_10_per_μm_eV": 1.47, "direct_absorption_at_589_nm_per_μm": 27, "efficiency_of_an_ideal_solar_cell_0.5_μm_thick_by_direct_absorption_percent": 25.9}, "ground_state": {"method": "r²SCAN+rVV10", "program": "dft", "energy_above_hull_meV_per_atom": 54, "magnetic_order": "none"}, "notes_on_the_results": {"notes": ["Every transition is moved up by 0.38 eV, which makes the least direct gap 1.08 eV, as in HSE06. The band gap in HSE06 is 1.02 eV, and without phonons nothing is absorbed between the two.", "The transition across r²SCAN+rVV10's least direct gap, at the zone-boundary point k = (1, 0, 0), is weak: its Kane energy 2|p|²/m is 0.02 eV, as a mean over polarisations. The first transition at that point whose mean Kane energy is 1 eV or more lies 0.17 eV higher.", "Some polarisation reaches 1 per μm at 1.21 eV, and at 1.34 eV all of them do, a spread of 0.13 eV. The first polarisation lies at 24° from a and the last along b, 90° apart.", "Up to 8 eV, the mean ε₂, smoothed by 0.1 eV, has peaks of 6.7 at 2.1 eV and 2.8 at 4.9 eV.", "Light of 589 nm lies above the direct gap, so the index there is the real part of a complex one, which we haven't tested and which can change fast with the wavelength. The mean index doesn't rise from 656 nm to 486, where it is 2.80 and 1.99, so it has no Abbe number.", "Sunlight (AM1.5G) offers 47.4 mA/cm² above the band gap of 1.02 eV, of which a film 500 nm thick on a mirror, with no reflection at its front, absorbs 39.0 by direct transitions. With only the radiative loss of a perfect absorber with that gap, a film's efficiency would be 25.9%.", "The remaining notes are on the crystal's structure and ground state.", "At its size, the gap in r²SCAN+rVV10 is typically 20 to 40% too narrow, by our tests, and can be under half the real one."]}, "run_times": {"this_property": ["HSE06 single point with band energies (11 atoms, 50 k-points, bands at 5 k-points): 17 s on 16 vCPUs (Intel Xeon).", "r²SCAN+rVV10 single point with independent-particle optics (11 atoms, 120 k-points, 60-point k-mesh for the optics, 129 bands, k·p interpolation between the k-points): 33 s on 16 vCPUs (Intel Xeon).", "r²SCAN+rVV10 single point with independent-particle optics (11 atoms, 120 k-points, 1 k-point for the optics, 43 empty bands): 25 s on 16 vCPUs (Intel Xeon).", "Together these used 20 vCPU-minutes."]}}